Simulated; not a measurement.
{"formula": "Tl3Ce2USe6", "space_group": "C2/m", "property": "Bader charges", "method": {"name": "r²SCAN+rVV10, with Bader's analysis of the density", "program": "our DFT code", "known_error": "In our tests on over 100 crystals, our DFT code's and VASP's mean charges of an element differed by 0.01 e in the median, and by about 0.3 e at most, in perchlorates, where our DFT code's match a calculation with all the electrons."}, "notes": ["A Bader charge is not an oxidation state: in a salt it's usually smaller, and in an alloy it also counts how the atoms share the space.", "Our own script averages the atoms' charges, and gives any maximum of the density on a bond between two like atoms of a non-metal or metalloid to those atoms.", "The values leave out spin–orbit coupling.", "The remaining notes are on the crystal's structure and ground state.", "r²SCAN leaves the 4f electron of trivalent Ce at the Fermi level, which can make an insulator a metal. A partly filled 4f shell has several states in r²SCAN, and a calculation can end in one that is up to 0.1 eV per atom above the lowest.", "A partly filled 5f shell has several states in r²SCAN, and a calculation can end in one that is up to 0.1 eV per atom above the lowest, with another gap and another ranking of the magnetic orders.", "The ground state's moments on uranium are the spins alone, without the orbital moments that spin–orbit coupling brings. The real moments on uranium, and their order, may be quite different, or they may vanish.", "r²SCAN puts the filled 5f levels of uranium too high and the empty ones too low, so the real gap may be much wider than r²SCAN's.", "With spin–orbit coupling a gap in r²SCAN+rVV10 is usually too narrow, so it needn't be nearer the real one than the gap without.", "r²SCAN+rVV10 can choose the wrong magnetic order, or give one to a crystal that really has none."], "caution": "The crystal's structure or ground state is in some doubt; see the notes after the results.", "structure": {"cell": {"a": 7.455, "b": 12.909, "c": 8.052, "beta": 107.97}, "sites": [["Tl", "2a", 0, 0, 0], ["Tl", "4g", 0, 0.3326, 0], ["Ce", "4h", 0, 0.1666, 0.5], ["U", "2d", 0, 0.5, 0.5], ["Se", "4i", 0.242, 0, 0.7136], ["Se", "8j", 0.2353, 0.3354, 0.7121]], "relaxed_in": "r²SCAN+rVV10", "starting_structure": "a calculated one from the Alexandria database"}, "values": {"mean_charges_e": {"Tl": 0.56, "Ce": 1.77, "U": 1.85, "Se": -1.18}, "mean_basin_volumes_Å3": {"Tl": 31.7, "Ce": 21.5, "U": 22.6, "Se": 34.6}}, "ground_state": {"method": "r²SCAN+rVV10", "program": "our DFT code", "energy_above_hull_meV_per_atom": 4, "magnetic_order": "antiferromagnetic", "kind_of_order_is_decided_in_this_method": false}, "notes_on_the_results": {"notes": ["The remaining notes are on the crystal's structure and ground state.", "The magnetic order is undecided, since the states that were compared may fill their orbitals differently.", "The ground state's band edges weren't searched for again with spin–orbit coupling, so its gap with that may be too wide."]}, "run_times": {"this_property": ["Our DFT code, r²SCAN+rVV10 single point with Bader charges (24 atoms, 54 k-points, spin-polarised): 27 min on 16 vCPUs (Intel Xeon)."]}}